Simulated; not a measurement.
{"formula": "Zr5Ge4", "space_group": "P4_12_12", "property": "lattice thermal conductivity", "of": {"temperature_K": 300}, "method": {"name": "the phonons' Boltzmann equation with three-phonon, four-phonon and isotope scattering but none by electrons, and wave-like tunnelling between branches, on forces from r²SCAN", "program": "The DFT code, phono3py 4.13 and FourPhonon 1.3, with our own scripts for the force constants", "known_error": "In our test on six metals, against the lattice's part in published calculations that have the electrons' scattering, three came within 15% and three were about 2 to 4 times too high, and four carbides and nitrides that we checked for their high values were 4 to 9 times too high."}, "notes": ["The conductivity is a mean over directions, for the perfect lattice as it is at 0 K, whether or not that survives to this temperature.", "The force constants were fitted to the forces in 40 randomly displaced supercells, without the long-range forces of Born charges, which need a gap.", "In r²SCAN the crystal has no gap, or one of under 0.1 eV. Heat that electrons carry, which is most of a good metal's, is left out, and so is their scattering of phonons. In our test, InAs, InSb and black phosphorus, whose calculated gaps are under 0.1 eV, came within 13% of their measured conductivities. Cu, TiC and θ-TaN came within 15% of the lattice's part in published calculations that have that scattering, but W was 4 times as high. Al was about 2 to 3.5 times as high as published even without it. TiN, HfN, TaC and NbC, which were checked for their high values, were 4 to 9 times as high as published lattice parts.", "The strongest bonds set the cubic forces' share, which says little of a loosely held atom.", "The carriers' medians are weighted by the heat that each mode carries, and that of the free path needn't be the product of the other two. These medians follow whichever modes still carry the heat, so more scattering can raise them.", "Branches are counted from the lowest at each wavevector.", "The phonons' mesh has 147 wavevectors, and a listed mode's share of the heat is that of all its equivalent wavevectors together. The modes nearest Γ also stand for the longer waves that the mesh misses, so their shares, and those of the lowest frequencies, depend on the mesh.", "Tunnelling between branches is in the conductivity, and is left out of the shares of the heat and of the medians.", "The grains' walls are taken to scatter every phonon. The values by axis within one grain have the bulk crystal's tunnelling.", "An element's sites are numbered in the order in which the structure lists them.", "The heat capacity and the diffusivity too are the vibrations' alone.", "The supercells' electrons are smeared by 0.2 eV, which weakens any anomaly that comes from the Fermi surface.", "Wavevectors q are in the reciprocal axes of the conventional cell."], "caution": "The crystal's structure or ground state is in some doubt; see the notes after the results.", "values": {"conductivity_W_per_m_K": 4.6, "conductivity_by_axis_W_per_m_K": {"a": 4.8, "b": 4.8, "c": 4.2}, "isotopically_pure_conductivity_W_per_m_K": 4.8, "conductivity_in_100_nm_grains_W_per_m_K": 3.1, "conductivity_by_axis_within_one_100_nm_grain_W_per_m_K": {"a": 3.3, "b": 3.3, "c": 2.8}, "frequency_below_which_heat_is_carried_in_100_nm_grains_cm-1": {"50%": 68, "90%": 175}, "percent_of_heat_by_the_lowest_three_branches_in_100_nm_grains": 53, "lattice_thermal_diffusivity_mm2_per_s": 2.3, "isochoric_heat_capacity_MJ_per_m3_K": 2.01, "heat_carriers": {"median_free_path_nm": 43, "median_speed_km_per_s": 3.1, "median_lifetime_ps": 13, "percent_of_heat_capacity_that_carries_half_the_heat": 0.79}, "frequency_below_which_heat_is_carried_cm-1": {"50%": 59, "90%": 142}, "percent_of_heat_by_frequency_cm-1": {"0 to 40": 22, "40 to 60": 30, "60 to 80": 22, "80 to 100": 11, "100 to 120": 3, "120 to 140": 2, "140 to 160": 2, "160 to 180": 3, "180 to 200": 2, "over 200": 4}, "percent_of_heat_by_branch": {"1": 18, "2": 21, "3": 21, "4": 6, "5": 15, "6": 1, "7 to 108": 18}, "modes_that_carry_the_most_heat": [{"branch": 3, "at": "q = (1/7, 0, 0)", "equivalent_wavevectors": 4, "frequency_cm-1": 38, "speed_km_per_s": 5.6, "lifetime_ps": 34, "percent_of_heat": 6.5}, {"branch": 5, "at": "q = (1/7, 0, 1/3)", "equivalent_wavevectors": 8, "frequency_cm-1": 59, "speed_km_per_s": 5.1, "lifetime_ps": 18, "percent_of_heat": 6.1}, {"branch": 5, "at": "q = (1/7, 1/7, 1/3)", "equivalent_wavevectors": 8, "frequency_cm-1": 68, "speed_km_per_s": 4.9, "lifetime_ps": 14, "percent_of_heat": 3.7}, {"branch": 2, "at": "q = (1/7, 0, 1/3)", "equivalent_wavevectors": 8, "frequency_cm-1": 36, "speed_km_per_s": 3.3, "lifetime_ps": 22, "percent_of_heat": 3.1}, {"branch": 3, "at": "q = (1/7, 1/7, 0)", "equivalent_wavevectors": 4, "frequency_cm-1": 53, "speed_km_per_s": 5.3, "lifetime_ps": 19, "percent_of_heat": 2.9}, {"branch": 3, "at": "q = (0, 0, 1/3)", "equivalent_wavevectors": 2, "frequency_cm-1": 49, "speed_km_per_s": 5.6, "lifetime_ps": 21, "percent_of_heat": 2.9}, {"branch": 1, "at": "q = (1/7, 0, 1/3)", "equivalent_wavevectors": 8, "frequency_cm-1": 35, "speed_km_per_s": 3.2, "lifetime_ps": 19, "percent_of_heat": 2.5}, {"branch": 2, "at": "q = (1/7, 1/7, 0)", "equivalent_wavevectors": 4, "frequency_cm-1": 31, "speed_km_per_s": 3.3, "lifetime_ps": 38, "percent_of_heat": 2.2}], "heat_capacity_weighted_anharmonic_linewidth_percent_of_frequency": 0.5, "cubic_forces_at_classical_thermal_displacements_percent_of_harmonic": 13, "four_phonon_percent_of_heat_carrying_phonons_scattering": 4, "tunnelling_percent_of_conductivity": 7}, "structure": {"cell": {"a": 7.259, "c": 13.199}, "sites": [["Zr", "4a", 0.1714, 0.1714, 0], ["Zr", "8b", 0.0009, 0.3448, 0.2191], ["Zr", "8b", 0.0017, 0.8462, 0.1231], ["Ge", "8b", 0.0394, 0.3022, 0.8162], ["Ge", "8b", 0.1408, 0.799, 0.9218]], "relaxed_in": "r²SCAN", "starting_structure": "a calculated one from the Materials Project"}, "ground_state": {"method": "r²SCAN", "program": "dft", "energy_above_hull_meV_per_atom": 0, "magnetic_order": "none"}, "notes_on_the_results": {"notes": ["The conductivity would be 4% higher without four-phonon scattering, and unchanged in the relaxation-time approximation.", "Our own correction for the longest sound waves, which phono3py's mesh samples poorly, gives 14% of the conductivity.", "Tunnelling isn't calculated again for the mean values without four-phonon scattering, with one isotope of each element and in grains, but is held at 0.30 W/(m K).", "By the fitted force constants, the lowest optical mode at Γ is 67 cm⁻¹, moving the atoms mostly perpendicular to c, with 61% of its kinetic energy on Zr (35% on Zr3 and 17% on Zr2) and 39% on Ge (21% on Ge1 and 18% on Ge2); and the lowest mode of the waves that double the cell, at Z, is 38 cm⁻¹, moving the atoms mostly perpendicular to c, with 62% of its kinetic energy on Zr (26% on Zr3 and 24% on Zr2) and 38% on Ge (19% on Ge1 and 19% on Ge2). Under 40 cm⁻¹ the fit can be off by tens of cm⁻¹, and can hide a weak instability.", "A separate calculation of its harmonic spectrum, by frozen waves, found no imaginary mode at its own wavevectors.", "The remaining notes are on the crystal's structure and ground state.", "Learned potentials relaxed some other structures of this formula and put them higher, and DFT didn't calculate them, so one may still be lower."]}, "run_times": {"this_property": ["Drawing of randomly displaced supercells: 3 s on 4 vCPUs (AMD EPYC).", "r²SCAN single point, 44 runs: from 90 s (108 atoms, 12 k-points) to 8.4 min (180 atoms, 15 k-points) on 16 vCPUs, summing to 2.7 h.", "phono3py and FourPhonon, phonon Boltzmann transport with three-phonon scattering and randomly sampled four-phonon processes, after a fit of force constants to given forces (36 atoms, 147 three-phonon q-points): 5.3 min on 16 vCPUs (Intel Xeon).", "Together these used 44 vCPU-hours."]}}